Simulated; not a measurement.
{"formula": "CuCr4Se8", "space_group": "F-43m", "property": "magnetic moments under pressure", "method": {"name": "r²SCAN, from cells of slightly less and more volume with the shape and atoms relaxed, at 0 K", "program": "dft", "known_error": "In our tests of r²SCAN on three strongly magnetic metals, the net moment's fall with pressure was within 12% of the measured one in two of them, but three times too small in YFe₂, and in 29 crystals whose d ln m/d ln V was 1 or more, another meta-GGA found no magnetic order in half, and typically differed by a factor of two in the rest."}, "notes": ["The remaining notes are on the crystal's structure and ground state.", "Without a U, r²SCAN can turn an insulating sulfide or selenide with moments into a metal, as r²SCAN did GaV₄S₈ in our tests, though most such metals had no gap in HSE06 either.", "r²SCAN can give a metal moments that are too large, or that the real one lacks, and can choose the wrong order."], "structure": {"cell": {"a": 10.24}, "sites": [["Cu", "4a", 0, 0, 0], ["Cr", "16e", 0.3808, 0.3808, 0.3808], ["Se", "16e", 0.1325, 0.1325, 0.1325], ["Se", "16e", 0.6226, 0.6226, 0.6226]], "relaxed_in": "r²SCAN", "starting_structure": "a guess, made by putting other elements into a known structure and scaling its cell"}, "values": {"log_moment_slope_with_log_volume": 0.6, "hydrostatic_bulk_modulus_GPa": 57.2}, "ground_state": {"method": "r²SCAN", "program": "dft", "energy_above_hull_meV_per_atom": 22, "magnetic_order": "ferromagnetic"}, "notes_on_the_results": {"notes": ["With 2% less and more volume (steps of 0.02 in ln V), and the shape and atoms relaxed, in the same magnetic order, the pressure changes by +1.20 and −1.09 GPa, which is a bulk modulus of 57.2 GPa.", "The integral of the spin density's size, which is 1.11 μB per atom, changes by −1.19% when squeezed and by +1.20% when stretched, so d ln m/d ln V is 0.60. The net moment changes by −0.039 and +0.035 μB per formula unit."]}, "run_times": {"this_property": ["r²SCAN relaxation in a fixed cell, 3 runs (13 atoms, 7×7×7 k-mesh, spin-polarised): from 19 s to 41 s (both of those: 4 steps) on 16 vCPUs, summing to 87 s."]}}